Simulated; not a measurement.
{"formula": "CuSCN", "space_group": "R3m", "property": "point defect", "of": {"defect": "S vacancy"}, "method": {"name": "HSE06 supercell at one k-point, with the atoms held where r²SCAN left them after a search in PBEsol, and corrected for its size", "program": "VASP 6.6.1, with our DFT code for the band gap and the permittivities, and pydefect 0.10.1 for the correction", "known_error": "Seven anion vacancies' levels were 0.5 eV from measured ones on average."}, "notes": ["Charges from +2 to 0 were calculated, in a supercell of 48 atoms whose images lie 9.6 Å apart. There, at one mean-value k-point, away from Γ, VASP relaxed four defect structures with PBEsol, and then, with r²SCAN, the best at each charge that the defect held. A relaxation stops, often at its first step in the second functional, once it is predicted to gain under 4 meV more in the first or 8 meV in the second, and that gain is counted. One that runs out of steps may have up to 50 meV left. The size correction (after Kumagai and Oba) uses a static permittivity of 4.8 to 6.4 by axis.", "VASP then ran HSE06 on one of the defect's structures and on the perfect cell, with the atoms held. Those are the states that were stable in r²SCAN or might become so, and the hybrid hasn't tested any other charge. The valence-band top is the perfect cell's highest level, moved by r²SCAN's step from its k-point to the true top, and the gap of 3.4 eV is HSE06's by our DFT code.", "Only the nearest neighbours are listed, so longer bonds may be left out.", "The remaining notes are on the crystal's structure and ground state.", "r²SCAN puts Cu's and Ag's filled d levels too high, so such a compound's gap is typically 0.6 to 1.1 eV too narrow, and can close."], "caution": "Some of these results are doubtful; see the notes after them.", "structure": {"cell": {"a": 3.788, "c": 16.377}, "sites": [["Cu", "3a", 0, 0, 0], ["C", "3a", 0, 0, 0.1862], ["N", "3a", 0, 0, 0.115], ["S", "3a", 0, 0, 0.2876]], "relaxed_in": "r²SCAN", "starting_structure": "a calculated one from the Materials Project"}, "values": {"host_band_gap_eV": 3.42, "stable_charges": null, "transition_levels": null}, "ground_state": {"method": "r²SCAN", "program": "our DFT code", "energy_above_hull_meV_per_atom": 286, "magnetic_order": "none"}, "notes_on_the_results": {"notes": ["The study in r²SCAN has these doubts. A separate search, for the crystal's doping limits, found this defect lower, with a formation energy at the valence-band top of 3.21 eV at a charge of −1 and 5.64 eV at −2. So which charges are stable isn't settled, nor is any level or energy that this undercuts. The hybrid ran only on its structures, so a level beside a charge of −1 and −2 isn't settled here either.", "The defect seems to be neutral at every Fermi level, with no level found in the gap. No positive state was found to be stable in the gap. No negative state was found to be stable in the gap.", "Counting from the valence-band top, the study from r²SCAN's energies, in the same gap, has no level in the gap.", "At a charge of 0, one Cu atom nearby moves 1.0 Å towards the site, and then has 1 C at 1.87 Å and 1 N at 1.89 Å, while 2 other Cu atoms move 0.5 to 0.7 Å away from the site.", "No run was made at a negative charge, since the search stops where PBEsol shows no level of the defect's own for more electrons, so such a state isn't ruled out.", "HSE06 often makes so wide a gap too narrow, by a few tenths of an eV or, in the widest, by over 2 eV, so levels may lie further from one edge or both than is given, and one just inside the true gap may be missed."]}, "run_times": {"this_property": ["Our DFT code, r²SCAN single point (4 atoms, 196 k-points): 5 s on 4 vCPUs (Intel Xeon Platinum 8259CL).", "Our DFT code, HSE06 single point with band energies (4 atoms, 196 k-points, bands at 1 k-point): 9 s on 16 vCPUs (AMD EPYC).", "Our DFT code, r²SCAN single point with band energies (4 atoms, 320 k-points, bands at 4 k-points): 3 s on 4 vCPUs (Intel Xeon 6975P-C).", "Our DFT code, r²SCAN DFPT Γ-point phonons, permittivity and Born charges with their ground state (4 atoms, 196 k-points, further k-points of its own for the field's response): 38 s on 4 vCPUs (Intel Xeon Platinum 8259CL).", "pydefect, finite-size charge corrections, 3 runs: 2 to 3 s each on 4 vCPUs, summing to 8 s.", "Its runs, timed or not, include those on the perfect crystal, and the semilocal search for the defect's structures."]}}